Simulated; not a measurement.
{"material": "amorphous SiO₂/largely crystalline HfO₂ with an oxide layer of 50% Mg and 50% Sr", "family": "dipole layers between amorphous silica and largely crystalline hafnia", "design": {"dopant": "Mg", "codopant": "Sr", "share": 50}, "added_cations_1e14_per_cm2": {"Mg": 3.63, "Sr": 3.63}, "method": "Learned potentials made this structure. NEP89 quenched the two films, and PET-MAD relaxed them, and then, with every mass set to 25 u, melted the middle of the stack at 5000 K, held it at 3200 K for 4.5 ps, cooled it to 1400 K in 9 ps and then to 100 K, and relaxed it. r²SCAN at 500 eV (PAW, Γ point, dipole correction) then relaxed it for up to 12 steps, towards 0.12 eV/Å. Atoms tagged 0 stayed where the potentials put them, and those tagged 2 moved as one body. The undoped stacks' and crystalline oxides' values were calculated beforehand in the DFT code, with the same PAW files. A threshold shift is the vacuum step of a blank, which is the same stack with a layer of HfO₂, less this stack's.", "check_against_measurements": "This method missed its check: for six elements, differences between mean shifts were 0.32 V off, where 0.25 was allowed and predicting no change gives 0.44. That supports a large change's direction, and not its size. The other quantities are unchecked. Measured with Sr alone, in other stacks: the most negative of five caps of unknown dose (Kirsch et al., Applied Physics Letters, 2008), whose shifts were 0.25 to 0.6 V in size (Sivasubramani et al., VLSI Symposium 2007).", "limits": "There is no silicon channel, gate metal or fixed charge, and the layer was put at the interface by hand. The potentials have no explicit long-range electrostatics. PET-MAD's energies favour large dipoles more than r²SCAN's do, so it probably exaggerates differences between layers. The slab's free faces can set its gap. The melt's height is fixed by an assumed volume for each oxide, which the added thickness mostly repeats.", "note": "This is one small glass. Its step scatters from glass to glass by 0.6 to 1.2 V, depending on the layer, so only the mean of many is a prediction. A state's shares are as the DFT code divides it among the atoms, and another division would give other shares.", "zero_of_the_shifts": "The blank only adds HfO₂ to HfO₂, which should shift nothing, yet its vacuum step lies 0.26 ± 0.05 V from that of the stack with no layer, for an unknown cause. So the zero of these shifts is unsure by about that much, and those from the blank were mostly more negative than the measured ones.", "threshold_shift_of_all_cells_V": {"mean": -0.717, "standard_error": 0.08, "cells": 128, "mean_from_the_stack_with_no_layer": -0.452}, "r2SCAN": {"vacuum_step_hafnia_less_silica_eV": -1.364, "slab_gap_eV": 4.312, "highest_filled_state_shares": {"Si": 0.06, "O": 0.94, "Hf": 0.0, "Sr": 0.0, "Mg": 0.01}, "lowest_empty_state_shares": {"Si": 0.0, "O": 0.4, "Hf": 0.6, "Sr": 0.0, "Mg": 0.0}, "threshold_shift_V": -0.054, "largest_force_left_eV_per_angstrom": 0.119, "dopants": {"Mg": {"effective_coordination_number": 4.0, "oxygen_bond_angstrom": 2.004, "share_of_its_oxygens_on_Si": 1.0, "share_of_its_oxygens_on_Hf": 0.13}, "Sr": {"effective_coordination_number": 5.48, "oxygen_bond_angstrom": 2.566, "share_of_its_oxygens_on_Si": 0.56, "share_of_its_oxygens_on_Hf": 0.5}}, "Si_O_Si_bridges": 40, "oxygens_on_one_Si": 16, "O_O_bonds": 0}, "structure_from_the_learned_potentials": {"cell_angstrom": [10.5, 10.5, 29.0], "elements": "Si O O Si Si Si Si O O Si Si O Si O O O O O O Si O O Si O O O O Si O Si O Si O O O O O O Si O O O Si O Si O Si Si O Si O Si Si O O Si O O O O O O O Si O Si O O O O O O O O O Hf Hf Hf O O O Hf O Hf O Hf O Hf Hf Hf O O O Hf O O Hf Hf O O Hf Hf O O O Hf O O Hf O O Hf O O O O O Hf Hf O O Hf O O Hf O O Hf Hf O O O O O O O O O O O Hf O O O O O Sr Sr O O Mg O Sr O Mg O O Sr Mg Mg", "tags": "0001100000110101011101100110010111110111010011111000110111100100101010101212122222122221221121121121212111221112112121221122122221112112112111221111111111111111", "positions_angstrom": [[0.76, 0.581, 6.098], [4.452, 4.374, 8.264], [8.65, 3.185, 6.988], [2.433, 5.336, 11.173], [9.898, 5.091, 10.629], [4.683, 7.5, 6.798], [5.706, 1.906, 6.191], [0.191, 9.733, 6.805], [2.17, 0.05, 5.446], [8.631, 1.666, 6.398], [6.581, 7.191, 10.719], [4.99, 7.289, 10.575], [9.533, 9.768, 7.948], [4.027, 8.485, 14.197], [4.379, 6.017, 6.185], [0.929, 4.743, 11.073], [1.183, 1.844, 7.024], [9.505, 1.388, 11.241], [8.82, 4.261, 11.638], [0.638, 8.902, 13.204], [5.341, 3.475, 5.926], [5.564, 10.136, 9.657], [7.797, 4.958, 12.746], [3.704, 10.429, 7.701], [3.813, 7.754, 8.154], [5.628, 9.263, 12.37], [9.557, 6.61, 10.885], [9.352, 4.511, 7.591], [2.787, 3.875, 6.288], [2.22, 4.5, 15.75], [4.206, 8.718, 5.808], [9.452, 9.331, 15.189], [10.154, 9.945, 9.419], [8.527, 5.495, 14.071], [0.696, 7.398, 13.773], [6.802, 0.948, 11.534], [7.197, 1.58, 5.648], [7.359, 8.664, 10.864], [3.578, 3.396, 9.314], [7.037, 6.364, 12.084], [8.646, 0.603, 7.641], [3.516, 4.116, 10.765], [1.56, 3.396, 7.235], [2.054, 3.38, 8.78], [3.641, 7.697, 9.754], [3.656, 0.318, 12.462], [2.619, 10.048, 11.467], [4.551, 9.813, 13.467], [3.19, 9.183, 10.234], [7.62, 7.162, 7.947], [9.89, 1.242, 5.405], [4.726, 0.668, 8.731], [6.356, 10.025, 11.108], [5.24, 0.374, 14.477], [8.622, 8.436, 7.944], [10.346, 0.143, 10.869], [7.126, 6.564, 9.363], [4.002, 1.843, 9.63], [6.761, 3.751, 12.964], [9.582, 4.357, 9.187], [0.354, 4.46, 6.956], [2.08, 8.923, 12.497], [4.675, 0.869, 5.471], [4.265, 4.461, 6.64], [10.133, 9.322, 11.94], [3.661, 10.243, 6.076], [2.546, 6.571, 10.113], [8.454, 5.859, 7.362], [0.689, 5.19, 15.856], [5.608, 1.663, 7.808], [0.25, 10.0, 14.347], [6.298, 7.531, 7.06], [2.326, 8.767, 19.675], [6.494, 1.637, 23.592], [6.394, 8.621, 16.368], [5.056, 1.636, 22.067], [6.476, 0.089, 15.966], [10.312, 5.131, 22.062], [6.168, 10.385, 21.78], [8.939, 5.13, 23.531], [3.643, 6.891, 21.587], [10.306, 1.636, 22.064], [2.581, 10.024, 17.501], [5.054, 8.637, 22.072], [3.641, 10.389, 21.584], [7.642, 10.384, 23.165], [8.901, 3.376, 21.579], [5.723, 5.203, 18.032], [7.644, 6.884, 23.165], [7.645, 3.381, 23.163], [4.519, 6.928, 17.961], [2.039, 5.08, 19.684], [3.683, 8.641, 23.544], [8.978, 3.2, 19.469], [10.02, 3.381, 17.789], [8.894, 6.886, 21.58], [3.518, 10.437, 19.32], [8.802, 7.001, 19.363], [1.242, 8.636, 23.592], [9.83, 5.136, 19.886], [2.392, 6.886, 23.169], [6.093, 2.015, 18.414], [6.177, 3.384, 21.771], [10.177, 1.663, 20.036], [7.825, 8.944, 18.977], [0.618, 5.168, 18.048], [0.928, 3.384, 21.772], [6.5, 5.132, 23.592], [9.162, 10.43, 19.452], [7.806, 1.415, 19.24], [6.704, 1.981, 16.504], [2.393, 3.384, 23.166], [4.677, 3.418, 17.991], [2.261, 4.032, 17.382], [0.921, 6.886, 21.779], [4.841, 8.74, 19.927], [0.919, 10.387, 21.778], [6.002, 8.396, 18.32], [2.389, 10.387, 23.168], [8.935, 8.636, 23.535], [9.441, 6.306, 17.641], [1.047, 8.864, 17.968], [3.684, 1.636, 23.541], [3.65, 3.382, 21.583], [3.267, 3.46, 19.459], [6.169, 6.887, 21.781], [1.248, 5.133, 23.592], [10.306, 8.636, 22.064], [5.061, 5.133, 22.068], [2.438, 1.668, 19.148], [5.427, 0.035, 17.906], [6.907, 6.612, 18.947], [8.891, 10.386, 21.578], [4.629, 5.16, 19.944], [4.838, 1.63, 19.976], [6.495, 8.635, 23.595], [10.181, 8.542, 19.803], [10.241, 8.42, 16.293], [1.242, 1.639, 23.593], [8.696, 8.269, 14.184], [3.169, 6.86, 19.497], [2.992, 5.661, 12.615], [3.688, 5.135, 23.537], [8.935, 1.631, 23.538], [1.442, 0.512, 11.003], [10.367, 0.014, 17.928], [6.027, 6.991, 14.699], [1.408, 1.646, 16.855], [6.406, 5.275, 16.239], [2.3, 3.103, 14.95], [8.833, 7.848, 12.169], [1.686, 6.93, 17.992], [8.258, 3.846, 15.993], [8.449, 0.009, 15.627], [2.693, 6.989, 13.978], [7.222, 3.835, 18.634], [3.316, 5.569, 15.25], [4.107, 3.433, 13.329], [9.974, 6.648, 15.143], [7.985, 2.378, 11.707]]}, "structure_after_r2SCAN": {"cell_angstrom": [10.5, 10.5, 29.0], "elements": "Si O O Si Si Si Si O O Si Si O Si O O O O O O Si O O Si O O O O Si O Si O Si O O O O O O Si O O O Si O Si O Si Si O Si O Si Si O O Si O O O O O O O Si O Si O O O O O O O O O Hf Hf Hf O O O Hf O Hf O Hf O Hf Hf Hf O O O Hf O O Hf Hf O O Hf Hf O O O Hf O O Hf O O Hf O O O O O Hf Hf O O Hf O O Hf O O Hf Hf O O O O O O O O O O O Hf O O O O O Sr Sr O O Mg O Sr O Mg O O Sr Mg Mg", "tags": "0001100000110101011101100110010111110111010011111000110111100100101010101212122222122221221121121121212111221112112121221122122221112112112111221111111111111111", "positions_angstrom": [[0.76, 0.581, 6.098], [4.452, 4.374, 8.264], [8.65, 3.185, 6.988], [2.392, 5.341, 11.217], [9.861, 5.115, 10.628], [4.683, 7.5, 6.798], [5.706, 1.906, 6.191], [0.191, 9.733, 6.805], [2.17, 0.05, 5.446], [8.631, 1.666, 6.398], [6.463, 7.205, 10.671], [4.882, 7.382, 10.58], [9.533, 9.768, 7.948], [3.836, 8.629, 14.075], [4.379, 6.017, 6.185], [0.871, 4.767, 11.142], [1.183, 1.844, 7.024], [9.456, 1.636, 11.013], [8.752, 4.362, 11.669], [0.413, 9.253, 13.185], [5.341, 3.475, 5.926], [5.491, 10.14, 9.717], [7.706, 5.073, 12.738], [3.704, 10.429, 7.701], [3.813, 7.754, 8.154], [5.638, 9.336, 12.478], [9.509, 6.648, 10.821], [9.352, 4.511, 7.591], [2.787, 3.875, 6.288], [1.554, 4.835, 15.818], [4.206, 8.718, 5.808], [9.032, 9.733, 14.994], [10.133, 9.963, 9.404], [8.304, 5.84, 14.021], [0.408, 7.738, 13.738], [6.884, 0.926, 11.55], [7.197, 1.58, 5.648], [7.264, 8.654, 10.861], [3.569, 3.422, 9.34], [6.834, 6.316, 11.997], [8.646, 0.603, 7.641], [3.485, 4.176, 10.77], [1.56, 3.396, 7.235], [2.054, 3.38, 8.78], [3.524, 7.696, 9.731], [3.67, 0.356, 12.151], [2.481, 10.154, 11.328], [4.373, 9.943, 13.331], [2.955, 9.146, 10.172], [7.62, 7.162, 7.947], [9.89, 1.242, 5.405], [4.726, 0.668, 8.731], [6.322, 10.043, 11.15], [4.849, 0.6, 14.358], [8.622, 8.436, 7.944], [10.266, 0.344, 10.754], [7.051, 6.578, 9.339], [4.006, 1.865, 9.609], [6.851, 3.781, 13.171], [9.582, 4.357, 9.187], [0.354, 4.46, 6.956], [1.874, 9.258, 12.544], [4.675, 0.869, 5.471], [4.265, 4.461, 6.64], [9.965, 9.586, 11.87], [3.661, 10.243, 6.076], [2.467, 6.547, 10.104], [8.454, 5.859, 7.362], [0.046, 5.519, 15.866], [5.608, 1.663, 7.808], [-0.099, 10.372, 14.255], [6.298, 7.531, 7.06], [1.598, 9.202, 19.625], [5.748, 2.098, 23.478], [5.987, 9.0, 16.278], [4.31, 2.097, 21.952], [6.044, 0.464, 15.854], [9.566, 5.592, 21.948], [5.422, 10.846, 21.666], [8.193, 5.591, 23.416], [2.896, 7.352, 21.473], [9.56, 2.097, 21.949], [1.844, 10.472, 17.465], [4.308, 9.098, 21.958], [2.894, 10.85, 21.47], [6.896, 10.846, 23.05], [8.155, 3.837, 21.465], [4.985, 5.644, 17.746], [6.898, 7.345, 23.051], [6.899, 3.842, 23.048], [3.825, 7.391, 17.8], [1.331, 5.556, 19.666], [2.937, 9.102, 23.43], [8.184, 3.65, 19.349], [9.278, 3.85, 17.72], [8.148, 7.347, 21.466], [2.78, 10.871, 19.253], [8.042, 7.468, 19.28], [0.496, 9.097, 23.477], [9.068, 5.584, 19.79], [1.646, 7.347, 23.055], [5.341, 2.438, 18.198], [5.431, 3.845, 21.657], [9.394, 2.118, 19.918], [7.049, 9.364, 18.999], [-0.096, 5.629, 18.062], [0.182, 3.845, 21.657], [5.754, 5.593, 23.478], [8.398, 10.878, 19.355], [7.068, 1.856, 19.019], [6.004, 2.411, 16.28], [1.647, 3.845, 23.052], [3.94, 3.855, 17.771], [1.52, 4.41, 17.457], [0.175, 7.347, 21.664], [4.117, 9.173, 19.794], [0.173, 10.848, 21.664], [5.292, 8.841, 18.156], [1.643, 10.848, 23.054], [8.189, 9.097, 23.421], [8.831, 6.874, 17.594], [0.318, 9.274, 17.933], [2.938, 2.097, 23.427], [2.904, 3.843, 21.469], [2.566, 3.919, 19.335], [5.423, 7.348, 21.667], [0.502, 5.594, 23.478], [9.56, 9.098, 21.95], [4.314, 5.594, 21.954], [1.712, 2.109, 19.139], [4.813, 0.435, 17.707], [6.217, 7.018, 18.654], [8.145, 10.848, 21.464], [3.94, 5.6, 19.76], [4.146, 2.085, 19.823], [5.749, 9.096, 23.48], [9.452, 9.001, 19.712], [9.736, 8.838, 16.158], [0.496, 2.1, 23.479], [8.369, 8.607, 13.994], [2.503, 7.315, 19.382], [2.892, 5.788, 12.665], [2.942, 5.596, 23.422], [8.188, 2.092, 23.423], [1.365, 0.678, 10.856], [9.587, 0.396, 17.821], [6.06, 7.472, 14.434], [0.632, 2.057, 16.88], [5.618, 5.538, 15.882], [1.766, 3.432, 15.072], [8.834, 7.97, 12.027], [1.032, 7.357, 17.904], [7.641, 4.18, 15.822], [7.993, 0.417, 15.347], [2.42, 7.22, 13.925], [6.464, 4.267, 18.415], [2.682, 5.887, 15.391], [4.01, 4.017, 14.168], [9.601, 7.047, 15.073], [7.94, 2.448, 11.792]]}, "run_times": ["melt and quench of 2 cells with the learned potential PET-MAD, 64 runs (160 atoms): 1,977 to 6,755 s each on 4 vCPUs (AMD EPYC, Intel Xeon).", "r²SCAN relaxation, 128 runs (160 atoms): 87 to 1,146 s each on 16 vCPUs (AMD EPYC, Intel Xeon).", "HSE06 single point, 4 runs (160 atoms): 406 to 487 s each on 16 vCPUs (AMD EPYC)."]}